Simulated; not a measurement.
{"formula": "YCuBN", "space_group": "P4/nmm", "property": "Bader charges", "method": {"name": "r²SCAN, with Bader's analysis of the density", "program": "our DFT code", "known_error": "In our tests on over 100 crystals, our DFT code's and VASP's mean charges of an element differed by 0.01 e in the median, and by about 0.3 e at most, in perchlorates, where our DFT code's match a calculation with all the electrons."}, "notes": ["A Bader charge is not an oxidation state: in a salt it's usually smaller, and in an alloy it also counts how the atoms share the space.", "Our own script averages the atoms' charges, and gives any maximum of the density on a bond between two like atoms of a non-metal or metalloid to those atoms.", "Electrons between the atoms, as in an electride, count as an atom's unless the density has a maximum there."], "values": {"mean_charges_e": {"Y": 1.91, "Cu": -0.1, "B": 0.36, "N": -2.17}, "mean_basin_volumes_Å3": {"Y": 12.9, "Cu": 12.2, "B": 7.6, "N": 14.4}}, "structure": {"origin_choice": 2, "cell": {"a": 3.496, "c": 7.705}, "sites": [["Y", "2c", 0.25, 0.25, 0.3346], ["Cu", "2a", 0.75, 0.25, 0], ["B", "2c", 0.25, 0.25, 0.8262], ["N", "2c", 0.25, 0.25, 0.6389]], "relaxed_in": "r²SCAN", "starting_structure": "a calculated one from the Alexandria database"}, "ground_state": {"method": "r²SCAN", "program": "our DFT code", "energy_above_hull_meV_per_atom": 68, "magnetic_order": "none"}, "run_times": {"this_property": ["Our DFT code, r²SCAN single point with Bader charges (8 atoms, 968 k-points): 19 s on 4 vCPUs (AMD EPYC)."]}}